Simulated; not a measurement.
{"material": "amorphous SiO₂/largely crystalline HfO₂ with an oxide layer of 75% Sr and 25% V", "family": "dipole layers between amorphous silica and largely crystalline hafnia", "design": {"dopant": "V", "codopant": "Sr", "share": 75}, "added_cations_1e14_per_cm2": {"Sr": 5.44, "V": 1.81}, "method": "Learned potentials made this structure. NEP89 quenched the two films, and PET-MAD relaxed them, and then, with every mass set to 25 u, melted the middle of the stack at 5000 K, held it at 3200 K for 4.5 ps, cooled it to 1400 K in 9 ps and then to 100 K, and relaxed it. r²SCAN at 500 eV (PAW, Γ point, dipole correction) then relaxed it for up to 12 steps, towards 0.12 eV/Å. Atoms tagged 0 stayed where the potentials put them, and those tagged 2 moved as one body. The undoped stacks' and crystalline oxides' values were calculated beforehand in the DFT code, with the same PAW files. A threshold shift is the vacuum step of a blank, which is the same stack with a layer of HfO₂, less this stack's.", "check_against_measurements": "This method missed its check: for six elements, differences between mean shifts were 0.32 V off, where 0.25 was allowed and predicting no change gives 0.44. That supports a large change's direction, and not its size. The other quantities are unchecked. Measured with Sr alone, in other stacks: the most negative of five caps of unknown dose (Kirsch et al., Applied Physics Letters, 2008), whose shifts were 0.25 to 0.6 V in size (Sivasubramani et al., VLSI Symposium 2007). No measured shift was compared for V.", "limits": "There is no silicon channel, gate metal or fixed charge, and the layer was put at the interface by hand. The potentials have no explicit long-range electrostatics. PET-MAD's energies favour large dipoles more than r²SCAN's do, so it probably exaggerates differences between layers. The slab's free faces can set its gap. The melt's height is fixed by an assumed volume for each oxide, which the added thickness mostly repeats.", "note": "This is one small glass. Its step scatters from glass to glass by 0.6 to 1.2 V, depending on the layer, so only the mean of many is a prediction. A state's shares are as the DFT code divides it among the atoms, and another division would give other shares.", "zero_of_the_shifts": "The blank only adds HfO₂ to HfO₂, which should shift nothing, yet its vacuum step lies 0.26 ± 0.05 V from that of the stack with no layer, for an unknown cause. So the zero of these shifts is unsure by about that much, and those from the blank were mostly more negative than the measured ones.", "threshold_shift_of_all_cells_V": {"mean": -0.966, "standard_error": 0.083, "cells": 128, "mean_from_the_stack_with_no_layer": -0.702}, "r2SCAN": {"vacuum_step_hafnia_less_silica_eV": -1.688, "slab_gap_eV": 2.57, "highest_filled_state_shares": {"O": 0.95, "Si": 0.04, "Hf": 0.0, "V": 0.0, "Sr": 0.02}, "lowest_empty_state_shares": {"O": 0.28, "Si": 0.01, "Hf": 0.02, "V": 0.68, "Sr": 0.01}, "threshold_shift_V": 0.139, "largest_force_left_eV_per_angstrom": 0.083, "dopants": {"Sr": {"effective_coordination_number": 5.14, "oxygen_bond_angstrom": 2.514, "share_of_its_oxygens_on_Si": 0.42, "share_of_its_oxygens_on_Hf": 0.5}, "V": {"effective_coordination_number": 3.73, "oxygen_bond_angstrom": 1.7, "share_of_its_oxygens_on_Si": 0.12, "share_of_its_oxygens_on_Hf": 0.5}}, "Si_O_Si_bridges": 43, "oxygens_on_one_Si": 10, "O_O_bonds": 0}, "structure_from_the_learned_potentials": {"cell_angstrom": [10.5, 10.5, 29.0], "elements": "O O Si O O O O O O O Si O O O Si Si O O Si Si O O Si Si O O Si O Si Si O Si Si Si Si Si O Si Si O Si O Si O O O O O Si O O O O O O Si O O O O O O O Si O O Si O O O O O Hf O O Hf O O O O O Hf Hf Hf O Hf O O O O Hf O O O Hf O O Hf Hf O O O O O O O Hf O O O Hf Hf Hf O O O O O O O O Hf O O O Hf Hf Hf O Hf O Hf O O Hf O O O O Hf Hf Hf O O O V O O O O O Sr O Sr Sr V O Sr O Sr O Sr O", "tags": "0101110100101101000010010111110001110000000001010000111101111101111110002112122122111122222122111122112112122111211221212211211212222112112212211111111111111111111", "positions_angstrom": [[8.918, 8.432, 8.265], [4.747, 8.413, 11.939], [9.775, 1.052, 7.032], [6.934, 9.443, 9.631], [9.232, 9.175, 10.82], [7.721, 1.35, 10.707], [4.837, 8.443, 7.863], [9.008, 7.276, 12.617], [6.283, 1.078, 8.479], [0.777, 1.049, 6.444], [7.162, 5.775, 14.594], [5.702, 6.305, 5.435], [0.804, 0.78, 11.176], [4.8, 6.307, 9.779], [7.134, 6.383, 6.307], [1.975, 1.046, 12.279], [3.78, 4.45, 5.18], [2.109, 9.531, 5.319], [1.842, 8.138, 6.161], [5.511, 2.351, 7.834], [9.937, 9.65, 13.405], [2.535, 3.349, 7.134], [4.111, 5.93, 5.831], [9.505, 4.424, 10.188], [6.579, 3.515, 7.611], [1.661, 0.849, 16.219], [0.316, 1.646, 9.869], [4.219, 4.614, 11.696], [9.879, 8.608, 12.192], [8.226, 8.52, 9.73], [4.159, 5.885, 7.455], [8.142, 3.76, 7.333], [2.794, 3.078, 8.703], [3.879, 3.434, 12.854], [3.599, 5.404, 10.408], [1.005, 6.341, 11.532], [8.94, 2.442, 6.732], [2.239, 0.499, 6.018], [9.228, 8.556, 6.675], [8.087, 7.658, 5.905], [5.133, 6.892, 8.298], [8.111, 5.044, 6.308], [3.501, 2.99, 5.869], [4.367, 2.756, 8.902], [4.866, 2.257, 6.359], [10.187, 2.997, 10.546], [2.849, 6.98, 5.512], [8.207, 6.703, 15.361], [3.508, 9.333, 8.193], [3.264, 0.193, 7.299], [6.653, 6.576, 7.849], [2.259, 8.384, 7.73], [7.704, 7.09, 10.39], [2.558, 6.471, 11.021], [0.961, 5.555, 12.9], [4.229, 9.714, 11.241], [0.204, 7.961, 6.218], [2.65, 4.465, 9.514], [8.413, 4.809, 11.385], [6.853, 6.049, 12.984], [5.283, 0.426, 10.952], [3.244, 4.171, 14.149], [8.663, 4.085, 8.844], [6.611, 0.503, 9.984], [3.437, 9.59, 9.785], [0.058, 5.667, 10.324], [7.965, 6.357, 11.808], [1.741, 2.003, 9.195], [3.124, 10.357, 12.378], [9.102, 10.183, 6.423], [2.8, 1.732, 5.087], [9.939, 0.973, 8.652], [10.19, 8.042, 23.487], [3.48, 7.219, 18.042], [4.792, 0.48, 20.32], [6.69, 2.794, 23.489], [2.001, 5.506, 20.085], [1.443, 4.087, 23.861], [3.19, 1.318, 22.099], [4.778, 5.742, 20.277], [10.188, 9.293, 21.903], [3.19, 2.792, 23.487], [4.738, 7.263, 16.425], [10.248, 9.196, 19.672], [8.869, 0.166, 20.207], [8.793, 7.894, 16.89], [8.44, 1.648, 23.913], [3.19, 6.569, 22.101], [6.691, 6.568, 22.101], [8.439, 9.337, 23.861], [8.44, 5.456, 22.388], [1.405, 7.944, 19.445], [10.191, 6.571, 22.097], [1.439, 1.646, 23.911], [10.423, 10.47, 15.159], [2.944, 3.037, 17.849], [3.24, 10.134, 18.184], [10.013, 1.84, 19.928], [3.19, 8.043, 23.488], [4.94, 1.646, 23.913], [1.1, 0.187, 20.095], [7.149, 2.506, 16.697], [10.19, 1.32, 22.1], [1.437, 0.887, 13.804], [0.792, 7.952, 11.766], [4.941, 6.896, 23.913], [3.233, 7.252, 20.031], [6.689, 9.292, 21.904], [10.189, 4.044, 21.907], [1.47, 9.003, 15.421], [6.75, 6.985, 19.33], [3.022, 10.432, 14.931], [6.692, 8.041, 23.488], [7.738, 4.217, 14.644], [6.621, 7.778, 17.363], [4.936, 4.087, 23.862], [8.437, 4.088, 23.863], [6.488, 5.306, 18.299], [6.69, 1.319, 22.101], [6.05, 10.457, 18.092], [8.442, 6.896, 23.913], [4.94, 0.206, 22.388], [9.603, 3.955, 16.726], [1.442, 2.731, 19.912], [3.19, 4.043, 21.903], [3.155, 3.802, 19.759], [6.757, 3.934, 19.756], [1.439, 0.207, 22.386], [4.999, 3.07, 19.715], [4.94, 5.457, 22.389], [4.939, 9.337, 23.861], [8.439, 0.208, 22.388], [6.69, 4.042, 21.905], [5.097, 8.316, 19.72], [1.913, 1.298, 18.16], [1.438, 9.337, 23.859], [10.444, 1.528, 18.06], [4.485, 8.884, 15.371], [3.19, 9.291, 21.904], [10.19, 2.792, 23.489], [1.621, 7.883, 17.133], [1.439, 5.457, 22.389], [1.439, 6.896, 23.913], [8.72, 9.562, 15.857], [0.006, 9.183, 17.65], [8.482, 3.08, 15.867], [8.038, 5.595, 20.296], [2.762, 2.454, 12.112], [5.649, 5.873, 15.238], [5.272, 2.798, 13.304], [2.856, 6.678, 15.76], [1.124, 4.94, 15.095], [8.512, 3.059, 19.559], [4.758, 3.394, 15.959], [3.834, 6.722, 13.262], [4.798, 9.986, 19.025], [4.376, 1.12, 15.471], [7.453, 2.734, 12.465], [9.197, 1.754, 14.978], [6.498, 0.068, 15.822], [0.089, 6.655, 16.96], [10.122, 5.169, 19.034], [8.667, 7.796, 19.002]]}, "structure_after_r2SCAN": {"cell_angstrom": [10.5, 10.5, 29.0], "elements": "O O Si O O O O O O O Si O O O Si Si O O Si Si O O Si Si O O Si O Si Si O Si Si Si Si Si O Si Si O Si O Si O O O O O Si O O O O O O Si O O O O O O O Si O O Si O O O O O Hf O O Hf O O O O O Hf Hf Hf O Hf O O O O Hf O O O Hf O O Hf Hf O O O O O O O Hf O O O Hf Hf Hf O O O O O O O O Hf O O O Hf Hf Hf O Hf O Hf O O Hf O O O O Hf Hf Hf O O O V O O O O O Sr O Sr Sr V O Sr O Sr O Sr O", "tags": "0101110100101101000010010111110001110000000001010000111101111101111110002112122122111122222122111122112112122111211221212211211212222112112212211111111111111111111", "positions_angstrom": [[8.918, 8.432, 8.265], [4.669, 8.486, 11.982], [9.775, 1.052, 7.032], [6.869, 9.42, 9.606], [9.145, 9.176, 10.794], [7.72, 1.32, 10.694], [4.837, 8.443, 7.863], [8.957, 7.247, 12.56], [6.283, 1.078, 8.479], [0.777, 1.049, 6.444], [6.872, 5.736, 14.386], [5.702, 6.305, 5.435], [0.725, 0.737, 11.096], [4.809, 6.296, 9.775], [7.134, 6.383, 6.307], [1.849, 1.084, 12.206], [3.78, 4.45, 5.18], [2.109, 9.531, 5.319], [1.842, 8.138, 6.161], [5.511, 2.351, 7.834], [9.789, 9.652, 13.352], [2.535, 3.349, 7.134], [4.111, 5.93, 5.831], [9.536, 4.448, 10.146], [6.579, 3.515, 7.611], [1.368, 0.852, 16.054], [0.32, 1.662, 9.827], [4.048, 4.695, 11.7], [9.795, 8.613, 12.155], [8.176, 8.512, 9.694], [4.159, 5.885, 7.455], [8.142, 3.76, 7.333], [2.794, 3.078, 8.703], [3.675, 3.464, 12.792], [3.538, 5.456, 10.352], [0.96, 6.424, 11.363], [8.94, 2.442, 6.732], [2.239, 0.499, 6.018], [9.228, 8.556, 6.675], [8.087, 7.658, 5.905], [5.133, 6.892, 8.298], [8.111, 5.044, 6.308], [3.501, 2.99, 5.869], [4.367, 2.756, 8.902], [4.866, 2.257, 6.359], [10.268, 3.053, 10.489], [2.849, 6.98, 5.512], [7.915, 6.655, 15.151], [3.508, 9.333, 8.193], [3.264, 0.193, 7.299], [6.653, 6.576, 7.849], [2.259, 8.384, 7.73], [7.672, 7.065, 10.31], [2.49, 6.601, 10.798], [0.991, 5.594, 12.703], [4.179, 9.773, 11.244], [0.204, 7.961, 6.218], [2.617, 4.476, 9.479], [8.458, 4.807, 11.355], [6.724, 6.004, 12.77], [5.277, 0.454, 10.964], [3.007, 4.135, 14.09], [8.663, 4.085, 8.844], [6.601, 0.486, 9.975], [3.429, 9.622, 9.776], [0.006, 5.757, 10.178], [7.929, 6.34, 11.722], [1.764, 1.976, 9.173], [3.042, 10.438, 12.342], [9.102, 10.183, 6.423], [2.8, 1.732, 5.087], [9.939, 0.973, 8.652], [9.846, 8.047, 23.134], [3.175, 7.207, 17.794], [4.518, 0.535, 19.969], [6.346, 2.799, 23.137], [1.629, 5.576, 19.787], [1.099, 4.092, 23.508], [2.846, 1.324, 21.747], [4.421, 5.773, 19.949], [9.844, 9.298, 21.551], [2.846, 2.798, 23.135], [4.46, 7.258, 16.198], [9.898, 9.259, 19.303], [8.534, 0.209, 19.873], [8.461, 7.892, 16.613], [8.096, 1.653, 23.561], [2.846, 6.575, 21.749], [6.347, 6.574, 21.748], [8.094, 9.342, 23.509], [8.096, 5.462, 22.036], [1.066, 8.017, 19.127], [9.847, 6.576, 21.745], [1.095, 1.651, 23.559], [10.154, 10.473, 15.13], [2.561, 3.122, 17.538], [2.937, 10.137, 17.898], [9.682, 1.897, 19.621], [2.846, 8.048, 23.136], [4.596, 1.652, 23.56], [0.789, 0.223, 19.797], [6.886, 2.545, 16.596], [9.845, 1.325, 21.748], [1.237, 0.943, 13.687], [0.734, 8.009, 11.718], [4.597, 6.902, 23.561], [2.88, 7.352, 19.747], [6.345, 9.297, 21.552], [9.845, 4.049, 21.554], [1.265, 9.012, 15.204], [6.402, 6.994, 19.04], [2.771, 10.456, 14.79], [6.347, 8.047, 23.136], [7.414, 4.175, 14.493], [6.321, 7.761, 17.11], [4.592, 4.092, 23.509], [8.092, 4.094, 23.511], [6.098, 5.324, 17.969], [6.346, 1.325, 21.749], [5.75, 10.433, 17.705], [8.098, 6.901, 23.561], [4.596, 0.211, 22.036], [9.337, 3.98, 16.527], [1.112, 2.785, 19.606], [2.846, 4.048, 21.551], [2.818, 3.902, 19.41], [6.42, 3.933, 19.391], [1.095, 0.212, 22.033], [4.642, 3.115, 19.327], [4.596, 5.462, 22.036], [4.595, 9.342, 23.509], [8.094, 0.213, 22.036], [6.346, 4.047, 21.553], [4.773, 8.357, 19.419], [1.621, 1.33, 17.951], [1.094, 9.342, 23.507], [10.125, 1.482, 17.782], [4.207, 8.867, 15.156], [2.846, 9.296, 21.552], [9.846, 2.798, 23.137], [1.34, 7.859, 16.852], [1.095, 5.462, 22.036], [1.095, 6.902, 23.561], [8.36, 9.551, 15.609], [-0.308, 9.241, 17.274], [8.205, 3.073, 15.718], [7.682, 5.6, 19.948], [2.597, 2.502, 11.982], [5.348, 5.896, 14.965], [5.048, 2.776, 13.229], [2.552, 6.652, 15.547], [0.876, 4.862, 14.902], [8.193, 3.098, 19.232], [4.51, 3.414, 15.874], [3.453, 6.828, 13.16], [4.52, 10.014, 18.686], [4.09, 1.149, 15.393], [7.165, 2.85, 12.272], [8.893, 1.736, 14.84], [6.229, 0.144, 15.39], [-0.222, 6.674, 16.704], [9.808, 5.243, 18.745], [8.365, 7.832, 18.734]]}, "run_times": ["melt and quench of 2 cells with the learned potential PET-MAD, 64 runs (163 atoms): 2,560 to 5,248 s each on 4 vCPUs (AMD EPYC, Intel Xeon).", "r²SCAN relaxation, 128 runs (163 atoms): 107 to 1,574 s each on 16 vCPUs (AMD EPYC, Intel Xeon).", "HSE06 single point, 4 runs (163 atoms): 439 to 1,027 s each on 16 vCPUs (AMD EPYC, Intel Xeon)."]}